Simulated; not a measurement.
{"formula": "CrZn7", "space_group": "Fm-3m", "property": "orbital make-up of the electronic states", "method": {"name": "r²SCAN, with Löwdin's projections of the states", "program": "our DFT code", "known_error": "In our tests on 61 crystals, our DFT code and VASP agreed within 0.05 eV on a centre and 1 point on a share nine times in ten, but another choice of orbitals often changes a share by 10 to 60% of itself, and typically moves a centre by 0.1 eV, or by 0.3 for an early metal's d and 0.7 for a metal's p."}, "notes": ["Our DFT code projects the states on free atoms' orbitals, made orthogonal by Löwdin's method, and our own script averages over energy, so counts and shares are approximate.", "A shell's centre is the mean energy of the middle 80% of its filled states, over all its element's atoms, and its marks are the means around their 10% and 90% points. Its count includes its share of the bonds, so a formally empty shell has one too.", "In our tests against measurement (in arXiv:1505.05245 and arXiv:2007.11150), r²SCAN put the d states of Zn and Cd 1.6 to 3.2 eV too high.", "Energies are from the Fermi level, and states are counted down to −17 eV. A shell may have gaps between its marks, so its centre is a mean and needn't be a level. Weight in a distant band can pull a mark far out, and the centre too.", "Densities of states are of both spins, and are converged to about 5%, except beside narrow peaks and in dips. Those at the Fermi level are averaged over about 0.1 eV, so beside a steep edge they take in its tail.", "The remaining notes are on the crystal's structure and ground state.", "r²SCAN puts the magnetic metals Cr, Fe and Co too low in energy beside many of their compounds, so one that has been made can seem unstable, most of all where that element is among its competing phases.", "r²SCAN can give a metal moments that are too large, or that the real one lacks, and can choose the wrong order."], "caution": "Some of these results are doubtful; see the notes after them.", "values": {"filled_shells": {"Cr 3d": {"electrons_per_atom": 5.5, "centre_eV": -1.97, "lower_mark_eV": -4.5, "upper_mark_eV": -0.8}, "Zn 3d": {"electrons_per_atom": 10.0, "centre_eV": -7.84, "lower_mark_eV": -8.5, "upper_mark_eV": -7.3}}, "states_at_the_fermi_level_per_eV_per_atom": 0.28, "mean_states_per_eV_per_atom_in_ranges_from_the_fermi_level": {"−1.5 to 0 eV": 0.35, "−0.3 to 0 eV": 0.26, "0 to 0.3 eV": 0.29, "0 to 1.5 eV": 0.33}, "shares_at_the_fermi_level_percent": {"Cr 3d": 28, "Zn 3d": 2, "the rest": 70}, "states_at_the_fermi_level_per_eV_per_atom_of_its_element": {"Cr 3d": 0.64, "Zn 3d": 0.007}}, "structure": {"cell": {"a": 7.678}, "sites": [["Cr", "4a", 0, 0, 0], ["Zn", "4b", 0.5, 0.5, 0.5], ["Zn", "24d", 0, 0.25, 0.25]], "relaxed_in": "r²SCAN", "starting_structure": "a calculated one, made by putting other elements into a structure from the Materials Project or the Crystallography Open Database and relaxing it with the learned potential PET-OMat"}, "ground_state": {"method": "r²SCAN", "program": "our DFT code", "energy_above_hull_meV_per_atom": 41, "magnetic_order": "antiferromagnetic"}, "notes_on_the_results": {"notes": ["Within 1.5 eV of the Fermi level the density of states, per eV and atom and averaged over about 0.1 eV, is highest (0.63) at the lower end of that range. Within 1.5 eV of the Fermi level it is lowest (0.25) at −0.10 eV.", "The rest of the states lies in shells that aren't named, such as most elements' outer s, or in no orbital, as between the atoms. At the Fermi level it is so large that the named shells are a poor description. Most metals' empty p shells aren't projected on, so their neighbours' counts and shares take in part of that weight.", "The remaining notes are on the crystal's structure and ground state.", "In its magnetic order, a distortion strains the crystal by up to 1.9%, which is averaged out in the structure that is given."]}, "run_times": {"this_property": ["Our DFT code, r²SCAN single point with density of states (16 atoms, 245 k-points, 1,296-point k-mesh for the density of states, spin-polarised): 33 s on 16 vCPUs (AMD EPYC)."]}}